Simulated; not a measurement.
{"formula": "ZnF3", "space_group": "R-3c", "property": "phonon spectrum", "method": {"name": "harmonic phonons by finite displacements in r²SCAN", "program": "The DFT code for the forces and phonopy 4.13 for the interpolation, with our own scripts for the force constants and sums", "known_error": "In our tests on crystals that r²SCAN makes magnetic metals, the highest optical frequency at Γ, without any longitudinal shift, was typically 4% from the measured one and at worst 19% (12 crystals), but it gave a stable ferromagnet (hcp Co) a large imaginary mode in two programs."}, "notes": ["The force constants are from frozen waves at 4 distinct wavevectors, on a superlattice that is at least 9 Å across.", "The electrons are smeared by 0.15 eV, which weakens any anomaly that comes from the Fermi surface.", "On a superlattice under 10 Å across the displacements may be off by 5% or more, since it has few of the long waves on which they rest.", "The sums over the modes are given whether or not the crystal survives to each temperature, and leave out anharmonicity, thermal expansion, the electrons' part and the spins' part.", "The k-points can move a metal's low modes far: in our tests a denser mesh raised one by half in one metal, and made a large imaginary one real in another.", "The spectrum is that of this magnetic state, and weak moments that the real metal lacks could hide an instability.", "An instability that the Fermi surface causes between the calculated wavevectors could be missed, as could a weak one to a uniform strain.", "The Debye temperature is that of a Debye spectrum with the same mean frequency, and can lie far from the usual one, which rests on the sound waves.", "The dispersion's lines are in the reciprocal axes of the conventional cell, and run from Γ up to the wave that doubles the primitive cell. A point with * is interpolated, which is least sure for the lowest branches, and can make a real mode imaginary. On a superlattice under 10 Å across, a low mode with * can be off by half or more, as one was in our test of HfVGe.", "Wavevectors q are in the reciprocal axes of the conventional cell.", "The remaining notes are on the crystal's structure and ground state.", "Without a U, r²SCAN can turn an insulating oxide or halide with moments into a metal.", "r²SCAN can give a metal moments that are too large, or that the real one lacks, and can choose the wrong order."], "caution": "Some of these results are doubtful; see the notes after them.", "structure": {"cell": {"a": 4.981, "c": 13.294}, "sites": [["Zn", "6b", 0, 0, 0], ["F", "18e", 0.3745, 0, 0.25]], "relaxed_in": "r²SCAN", "starting_structure": "a calculated one from the Alexandria database"}, "values": {"has_imaginary_modes": false, "highest_frequency_cm-1": 520, "optical_frequencies_at_gamma_cm-1": [125, 125, 149, 149, 165, 192, 192, 202, 203, 225, 225, 242, 270, 270, 315, 315, 320, 387, 507, 516, 516], "frequencies_at_zone_boundary_cm-1": {"q = (0, 1/2, 1)": [72, 72, 118, 122, 129, 152, 160, 164, 177, 178, 181, 205, 207, 211, 245, 270, 316, 322, 325, 333, 364, 502, 505, 511], "q = (1/2, 0, 1/2)": [95, 95, 110, 110, 137, 137, 154, 154, 192, 192, 218, 218, 254, 254, 272, 272, 282, 282, 425, 425, 428, 428, 484, 484], "q = (0, 0, 3/2)": [105, 105, 105, 105, 143, 143, 174, 174, 174, 174, 205, 205, 268, 268, 268, 268, 279, 279, 426, 426, 426, 426, 477, 477]}, "dispersion_cm-1": {"(ζ, 0, 0)": {"ζ = 0": [0, 0, 0, 125, 125, 149, 149, 165, 192, 192, 202, 203, 225, 225, 242, 270, 270, 315, 315, 320, 387, 507, 516, 516], "ζ = 3/8*": [75, 76, 102, 117, 128, 146, 149, 163, 178, 193, 211, 227, 237, 246, 269, 272, 277, 303, 348, 384, 438, 456, 496, 506], "ζ = 3/4*": [74, 95, 109, 124, 136, 141, 152, 164, 185, 192, 193, 210, 247, 248, 262, 274, 275, 321, 325, 419, 422, 459, 464, 519], "ζ = 9/8*": [74, 84, 111, 122, 125, 153, 155, 167, 180, 183, 192, 221, 245, 255, 264, 273, 277, 305, 343, 380, 438, 453, 495, 503], "ζ = 3/2": [72, 72, 118, 122, 129, 152, 160, 164, 177, 178, 181, 205, 207, 211, 245, 270, 316, 322, 325, 333, 364, 502, 505, 511]}, "(ζ, ζ, 0)": {"ζ = 0": [0, 0, 0, 125, 125, 149, 149, 165, 192, 192, 202, 203, 225, 225, 242, 270, 270, 315, 315, 320, 387, 507, 516, 516], "ζ = 1/6*": [50, 77, 80, 120, 125, 149, 151, 171, 174, 188, 207, 234, 237, 253, 255, 263, 273, 318, 321, 365, 433, 470, 492, 519], "ζ = 1/4*": [69, 99, 102, 124, 125, 143, 149, 157, 174, 198, 211, 222, 244, 247, 259, 260, 286, 325, 325, 419, 423, 461, 468, 518], "ζ = 1/3*": [85, 101, 106, 119, 131, 138, 149, 158, 175, 201, 204, 205, 231, 238, 259, 262, 304, 326, 329, 372, 420, 465, 493, 513], "ζ = 1/2": [72, 72, 118, 122, 129, 152, 160, 164, 177, 178, 181, 205, 207, 211, 245, 270, 316, 322, 325, 333, 364, 502, 505, 511]}, "(0, 0, ζ)": {"ζ = 0": [0, 0, 0, 125, 125, 149, 149, 165, 192, 192, 202, 203, 225, 225, 242, 270, 270, 315, 315, 320, 387, 507, 516, 516], "ζ = 3/8*": [32, 32, 47, 126, 126, 150, 150, 163, 187, 187, 193, 219, 240, 240, 240, 270, 270, 316, 319, 319, 398, 506, 510, 510], "ζ = 3/4*": [62, 62, 89, 126, 126, 154, 154, 159, 184, 184, 190, 233, 238, 258, 258, 272, 272, 307, 340, 340, 423, 493, 493, 503], "ζ = 9/8*": [86, 86, 119, 119, 122, 154, 163, 163, 182, 182, 194, 220, 260, 263, 263, 272, 272, 295, 380, 380, 452, 465, 465, 494], "ζ = 3/2": [105, 105, 105, 105, 143, 143, 174, 174, 174, 174, 205, 205, 268, 268, 268, 268, 279, 279, 426, 426, 426, 426, 477, 477]}}, "density_of_states": {"bin_width_cm-1": 40, "percent_of_modes": [0, 4, 10, 16, 14, 11, 13, 7, 6, 3, 3, 4, 9]}, "mean_frequency_cm-1": 248, "mean_frequency_by_element_cm-1": {"Zn": 224, "F": 256}, "debye_temperature_of_the_mean_frequency_K": 476, "widest_gap_cm-1": 0, "zero_point_energy_meV_per_atom": 46.2, "vibrational_free_energy_meV_per_atom": {"50 K": 46, "100 K": 44, "200 K": 31, "298 K": 9, "600 K": -99, "1000 K": -300}, "vibrational_entropy_J_per_K_mol_atoms": {"50 K": 1.7, "100 K": 6.9, "200 K": 17.5, "298 K": 25.6, "600 K": 41.8, "1000 K": 54.2}, "isochoric_heat_capacity_J_per_K_mol_atoms": {"50 K": 4.1, "100 K": 11.3, "200 K": 18.9, "298 K": 21.7, "600 K": 24.1, "1000 K": 24.6}, "isochoric_specific_heat_at_298_K_J_per_g_K": 0.71, "mean_on_site_force_constant_N_per_m": {"Zn": 251, "F": 92}, "rms_displacement_along_one_axis_at_298_K_Å": {"Zn": 0.082, "F": 0.119}, "rms_displacement_along_one_axis_at_0_K_Å": {"Zn": 0.04, "F": 0.067}, "rms_displacement_by_axis_at_298_K_Å": {"Zn": {"c": 0.078, "perpendicular to c": 0.084}, "F": {"c": 0.123, "perpendicular to c": 0.117}}}, "ground_state": {"method": "r²SCAN", "program": "dft", "energy_above_hull_meV_per_atom": 101, "magnetic_order": "ferromagnetic"}, "notes_on_the_results": {"notes": ["The zone's boundary is listed only where a wave doubles the cell. The softest mode there has 60% of its kinetic energy on Zn and 40% on F.", "The spectrum has no gap wider than 6 cm⁻¹.", "It's calculated as a metal, without LO–TO splitting, so if the real crystal has a gap, the top of each band of modes may be too low.", "The forces are those of its calculated ferromagnetic order at 0 K.", "The remaining notes are on the crystal's structure and ground state.", "The Zn ions lie on a symmetry axis and, by a rough count from the net moment, may have their d level partly filled, and no run started from a Jahn–Teller distortion that alternates from ion to ion. So r²SCAN could have missed a gap that needs such a distortion, or an order of the orbitals or charges."]}, "run_times": {"this_property": ["r²SCAN single point (8 atoms, 10×10×10 k-mesh, spin-polarised): 16 s on 4 vCPUs (Intel Xeon).", "r²SCAN single point, 23 runs (spin-polarised): from 18 s (8 atoms, 10×10×10 k-mesh) to 62 s (16 atoms, 500 k-points) on 16 vCPUs, summing to 16 min.", "phonopy, phonon spectrum and thermal properties from given force constants (8 atoms): 2 s on 4 vCPUs (AMD EPYC).", "phonopy, phonon density of states from given force constants (8 atoms): 2 s on 4 vCPUs (AMD EPYC).", "phonopy, phonon dispersion from given force constants (8 atoms): 2 s on 4 vCPUs (AMD EPYC).", "Together these used 4.3 vCPU-hours."]}}